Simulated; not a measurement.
{"formula": "FeNiAs", "space_group": "P4/nmm", "property": "electric field gradients and quadrupole couplings", "method": {"name": "r²SCAN", "program": "our DFT code", "known_error": "In our tests on 74 crystals, none a known magnet or with a U, 83 quadrupole couplings lay typically 10% from the measured ones, but small ones can be far off, and in four salts with nearly degenerate d orbitals Fe's Mössbauer splittings were mostly 1.6 to 3 times too large."}, "notes": ["The gradients are for atoms at rest. Vzz is the tensor's principal value of largest size. A coupling is the size of eQVzz/h, for the isotope's tabulated quadrupole moment Q (Stone, IAEA, INDC(NDS)-0833, 2021).", "The gradient at Ni is less sure than the known error says. In our repeats of gradients over 0.3 × 10²¹ V/m² that passed our other checks, our DFT code's and VASP's sizes differed by over a quarter at 17 of 48 sites of Ni and 12 of 44 of Ir, against 4% of all others.", "The gradients are those of the magnetic state, whose order, uneven filling of the orbitals or slight distortion can give a site a gradient or an asymmetry that the structure's symmetry forbids. Where it makes a site's atoms differ, the largest is given. An NQR line leaves out the hyperfine field of that order, which would split it.", "The remaining notes are on the crystal's structure and ground state.", "r²SCAN puts the magnetic metals Cr, Fe and Co too low in energy beside many of their compounds, so one that has been made can seem unstable, most of all where that element is among its competing phases.", "In square sheets of Fe in tetrahedra, r²SCAN gives moments that are too large, and often a gap. Real crystals with such sheets are mostly metals, with smaller moments or, as in FeSe and LiFeAs, no magnetic order.", "r²SCAN can give a metal moments that are too large, or that the real one lacks, and can choose the wrong order."], "caution": "Some of these results are doubtful; see the notes after them.", "structure": {"origin_choice": 2, "cell": {"a": 3.564, "c": 6.094}, "sites": [["Fe", "2a", 0.75, 0.25, 0], ["Ni", "2c", 0.25, 0.25, 0.3098], ["As", "2c", 0.25, 0.25, 0.7001]], "relaxed_in": "r²SCAN", "starting_structure": "a calculated one from the Alexandria database"}, "values": {"sites": {"Fe": {"Vzz_1e21_V_per_m2": 3.14, "asymmetry": 0.0}, "Ni": {"Vzz_1e21_V_per_m2": -1.62, "asymmetry": 0.0, "isotope": "61Ni", "quadrupole_coupling_size_MHz": 6.35, "highest_NQR_line_MHz": 3.17}, "As": {"Vzz_1e21_V_per_m2": -3.71, "asymmetry": 0.0, "Vzz_axis": "along c (towards a neighbouring Ni)", "isotope": "75As", "quadrupole_coupling_size_MHz": 27.9, "highest_NQR_line_MHz": 13.9}}}, "ground_state": {"method": "r²SCAN", "program": "our DFT code", "energy_above_hull_meV_per_atom": 77, "magnetic_order": "ferromagnetic"}, "notes_on_the_results": {"notes": ["By Löwdin's projections, As's p orbital along the axis of Vzz holds 1.34 electrons, and the two across it 1.28 each on average. These counts move charge from anions to cations, so they compare only between sites with like neighbours, and to about 0.03 electron. In our tests an imbalance of under 0.2 electron followed the gradient poorly.", "At Fe and Ni, a coarser mesh of k-points may change the gradient by up to a quarter, or by 0.04 × 10²¹ V/m² where it is small."]}, "run_times": {"this_property": ["Our DFT code, r²SCAN single point with electric field gradients, 2 runs (6 atoms, spin-polarised): 45 s (2,268 k-points) and 67 s (5,054 k-points) on 16 vCPUs (Intel Xeon).", "Our DFT code, r²SCAN single point (6 atoms, 1,152 k-points, spin-polarised): 36 s on 4 vCPUs (AMD EPYC).", "Together these used 32 vCPU-minutes."]}}